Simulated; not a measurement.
{"property": "adsorption energy", "adsorbate": "O", "adsorbate_name": "oxygen atom", "adsorbate_formula": "O", "surface": "α-quartz SiO₂(10-10) with 7.6 vicinal silanols per nm²", "series": ["Adsorption of single atoms on α-quartz SiO₂(10-10) with 7.6 vicinal silanols per nm², changing the element", "Adsorption of OHx on α-quartz SiO₂(10-10) with 7.6 vicinal silanols per nm², changing the number of H", "Adsorption of O on hydroxylated SiO₂, changing its form and face"], "definition": "The energy of the slab with one adsorbate, less those of the relaxed clean slab and the free adsorbate, so that a negative one means binding. It has no zero-point, thermal or spin–orbit term.", "method": "Plane-wave PAW DFT, with a dipole correction and Gaussian smearing of 0.01 eV, extrapolated to none. r²SCAN+rVV10 relaxed the slabs at a cutoff of 570 eV with the Γ point. rev-vdW-DF2, RPBE-D3, HSE06-D3 and ωB97M-V are self-consistent single points on those structures, at 510 eV (570 for ωB97M-V). D3 is the dftd3 library's, with zero damping for RPBE and Becke–Johnson damping for HSE06. The free adsorbate is in a box, at Γ. The DFT code's cutoffs are the middle of a smooth edge, and its single points have its search for lower electronic states. The slab's runs have no spin, and that with the adsorbate was tested for a magnetic state.", "slab": "The slab was cut from the bulk crystal, with six planes of Si. Its lowest layers are held at the bulk's places, and their cut bonds are capped with OH. Its top was annealed with the learned potential PET-MAD-S 1.6, and r²SCAN+rVV10 then chose among several forms. Its cell has 30 Si, 70 O and 20 H, and one adsorbate on one side, which is 0.76 per nm².", "search": "The learned potential PET-MAD with D3 proposed poses from 64 starts and 8 further moves, and a second search proposed other sites for a product. DFT took a few steps in 22 trials, starting with 0 or 2 unpaired electrons, and went on to relax 5. The search didn't look for reactions with the surface or for sites beneath it, which may lie lower. Starts were put in contact, so a barrier may lie between the gas and a structure here.", "known_errors": "Against 14 measured energies of small molecules on hydroxylated silica, r²SCAN+rVV10 failed our check. It missed them by 0.51 eV on average (95% of their mean), mostly binding too strongly, and changes between like cases by 0.30 eV (326%). The other methods' errors in the energies were 83% in rev-vdW-DF2, 78% in RPBE-D3, 101% in HSE06-D3 and 93% in ωB97M-V. All but one of those cases set a powder against the best site of a small patch of glass, which has deep hollows and strained Si. They leave out additions across a Si–O bond, by a rule made after the first results. On quartz, the one crystal, r²SCAN+rVV10's error was 5%. None of those adsorbates was a radical or a reactive fragment. In 76 adsorptions of molecules on silicon and, less often, its oxide and nitride, mostly weak ones, the mean differences from our values corrected to CCSD(T) were 8% (0.05 eV) for r²SCAN+rVV10, 10% for rev-vdW-DF2, 12% for ωB97M-V, 15% for RPBE-D3 and 17% for HSE06-D3. In 70 random cases, two searches that were at least as thorough as this one differed by over 0.05 eV in five (by up to 1.2 eV, or about 50%), and in a sixth only one of them found a minimum with the molecule whole. So a lower structure is missed in a few per cent or more. In 25 cases, 1.3 to 2 times the area moved the energy by 0.02 eV on average (1%), and 0.19 at most. In 27 cases on nine crystalline faces, a slab half as thick again moved it by 0.01 eV on average (1%) and 0.08 at most, but on rutile TiO₂(110) the thickness moved it by up to 0.3 eV (12%).", "adsorption_energy_eV": {"r²SCAN+rVV10": -1.2, "rev-vdW-DF2": -1.52, "RPBE-D3": -1.09, "HSE06-D3": -0.94, "ωB97M-V": -1.08}, "the_same_from_half_of_O2_eV": {"r²SCAN+rVV10": 1.64, "rev-vdW-DF2": 1.56, "RPBE-D3": 1.81, "HSE06-D3": 1.78, "ωB97M-V": 1.6}, "lower_product_from_another_start": {"about": "So in r²SCAN+rVV10 the whole adsorbate is at best metastable. The barrier to this wasn't calculated and may be high, and other products may lie lower.", "binding": "It has become HO2 (with OH from the slab, bonded to the surface's Si). Within the slab 1 Si–O bond opened.", "energy_from_the_same_zero_eV": {"r²SCAN+rVV10": -1.58, "rev-vdW-DF2": -1.93, "RPBE-D3": -1.57, "HSE06-D3": -1.42, "ωB97M-V": -1.5}}, "in_r²SCAN+rVV10": {"geometry": {"about": "A bond here is a distance within 0.4 Å of the sum of two covalent radii, or 0.3 Å with H.", "binding": "It is bonded to 1 O and 1 Si of the surface. Within the slab 1 Si–O bond opened.", "bonds_to_the_surface": {"adsorbate O to surface Si (which had bonds to 4 O)": {"ang": [1.66], "bond_index_ICOBI": [0.67]}, "adsorbate O to surface O (which had bonds to 2 Si)": {"ang": [1.49], "bond_index_ICOBI": [0.96]}}, "height_of_its_lowest_O_over_the_outermost_O_ang": -1.05, "largest_move_in_the_slab_but_for_H_ang": {"O": 0.69}, "shortest_distance_to_its_periodic_images_ang": 11.12}, "parts_of_the_energy_eV": {"straining_the_slab": 3.79, "joining_the_two_in_those_shapes": -4.99}, "rVV10's_term_within_the_whole_eV": -0.11, "bader_charges_e": {"net_on_the_adsorbate's_atoms": -0.86, "at_its_closest_bonds_before_and_after": {"surface Si (which had bonds to 4 O)": [3.36, 3.34], "surface O (which had bonds to 2 Si)": [-1.68, -0.85]}}, "shift_of_the_vacuum_level_on_adsorption_eV": -0.04, "moments_muB": {"free_adsorbate": 2.0, "clean_slab": 0.0, "slab_with_the_adsorbate": 0.0, "of_which_on_the_adsorbate_by_hirshfeld": 0.0}, "vibrations": {"about": "Harmonic and unscaled. The slab is fixed but for atoms bonded to the adsorbate (unless 6.5 or more times as heavy as their partner), so some modes are partly the slab's. The zero-point change is with all of it fixed. The adsorbed list has only modes with over 12% of their kinetic energy on the adsorbate. Modes against the surface are rough, and those under 100 cm⁻¹ aren't listed.", "adsorbed_per_cm": [966], "change_of_zero_point_energy_on_adsorption_eV": 0.1}, "other_relaxed_structures": [{"binding": "It is bonded to 1 O and 1 Si of the surface. Within the slab 1 Si–O bond opened.", "closest_bonds": ["adsorbate O to surface Si (which had bonds to 4 O), 1.65 Å", "adsorbate O to surface O (which had bonds to 2 Si), 1.49 Å"], "energy_from_the_same_zero_eV": -1.09}], "structure": {"about": "In Å, from the slab's nearest atom, with z along the outward normal.", "cell_ang": [[11.121, 0.0, 0.0], [0.937, 11.766, 0.0], [0.0, 0.0, 26.0]], "adsorbate": ["O -0.66 -0.86 1.02"], "nearest_atoms_of_the_slab": ["O 0.00 0.00 0.00", "Si -2.17 -0.17 0.95", "Si 1.36 0.47 0.83", "O -2.88 -0.99 2.15", "H -1.99 -2.64 2.27", "O -2.03 1.42 1.21", "O -2.84 -0.41 -0.49", "O 2.24 -0.84 1.14", "O -1.44 -3.44 2.18", "O -1.00 -3.49 -0.46", "O 1.21 1.24 2.23", "H 0.84 -3.24 2.24", "O 1.56 -2.72 -0.63", "Si 2.33 -2.40 0.75", "H -3.85 -0.96 2.29", "H 0.78 2.12 2.21", "Si -1.48 -4.33 0.84", "Si 0.28 -3.32 -1.42", "O 1.76 -3.34 1.96", "O 2.03 1.44 -0.26"]}}, "orbital_levels_from_the_vacuum_eV": {"about": "A thin slab's edges differ from a thick crystal's, and may be those of either face. An empty level within 1.2 eV of the vacuum is left out.", "r²SCAN+rVV10": {"clean_slab_over_the_whole_zone": {"highest_filled": -8.49, "lowest_empty": -2.05}, "free_adsorbate": {"highest_filled": -7.89, "lowest_empty": -5.43}, "with_the_adsorbate_on_the_mesh": {"highest_filled": -7.75, "lowest_empty": -2.43, "shares_of_those_on_the_adsorbate": [0.42, 0.42]}}, "HSE06": {"clean_slab_over_the_whole_zone": {"highest_filled": -9.4, "lowest_empty": -1.85}, "free_adsorbate": {"highest_filled": -9.06, "lowest_empty": -4.72}, "with_the_adsorbate_on_the_mesh": {"highest_filled": -8.75, "lowest_empty": -1.8, "shares_of_those_on_the_adsorbate": [0.41, 0.0]}}}, "runs_below": "They are those on the slab with its adsorbate, and any that ran out of memory. The references' had like inputs, and are left out with their warnings. The first steps were stopped after six on purpose, which the DFT code can call a failure.", "run_times": ["search for poses with the learned potential PET-MAD-S 1.6.0 and D3 (121 atoms): 592 s on 16 vCPUs (Intel Xeon).", "r²SCAN+rVV10 first steps from several poses in the DFT code, 6 runs (121 atoms): 200 to 320 s each on 8 vCPUs (AMD EPYC, Intel Xeon).", "r²SCAN+rVV10 relaxation, 3 runs (121 atoms): 23 to 81 s each on 8 vCPUs (AMD EPYC).", "relaxations with a learned potential, and not DFT (121 atoms): 3 s on one shared H100.", "r²SCAN+rVV10 forces at displaced structures, for vibrations, in the DFT code (121 atoms): 258 s on 8 vCPUs (AMD EPYC).", "r²SCAN+rVV10 single point, 3 runs (121 atoms): 69 to 154 s each on 8 vCPUs (AMD EPYC).", "rev-vdW-DF2 and RPBE single points, 2 runs (121 atoms): 21 to 22 s each on 8 vCPUs (AMD EPYC).", "HSE06 single point, 2 runs (121 atoms): 10 s each on one H200.", "ωB97M-V single point, 2 runs (121 atoms): 15 to 16 s each on one H200."]}